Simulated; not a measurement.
{"formula": "Ca2Ir3PdSn4", "space_group": "P-4m2", "property": "electric field gradients and quadrupole couplings", "method": {"name": "r²SCAN", "program": "our DFT code", "known_error": "In our tests on 74 crystals, 83 quadrupole couplings of various elements lay typically 10% from the measured ones, and within 25% four times in five, though small ones can be far off."}, "notes": ["The gradients are for atoms at rest. Vzz is the tensor's principal value of largest size. A coupling is the size of eQVzz/h, for the isotope's tabulated quadrupole moment Q (Stone, IAEA, INDC(NDS)-0833, 2021). A site's number counts its element's sites in the structure's order. The gradients are calculated with harder PAW data than usual, which can change the gradients at elements other than Ir by about a tenth.", "Spin–orbit coupling is left out, which can move the gradients at and beside Ir and Sn. In our tests it moved some heavy elements' by next to nothing, and Bi's in Bi₂Se₃ by over half.", "The gradient at Pd is what is left of large parts that cancel. In our repeats of gradients over 0.3 × 10²¹ V/m² that passed our other checks, our DFT code's and VASP's sizes differed by over a quarter at 3 of 36 sites of Pd and 12 of 55 of Pt."], "caution": "Some of these results are doubtful; see the notes after them.", "values": {"sites": {"Ca": {"Vzz_1e21_V_per_m2": 1.26, "asymmetry": 0.36, "isotope": "43Ca", "quadrupole_coupling_size_MHz": 1.24, "highest_NQR_line_MHz": 0.262}, "Pd": {"Vzz_1e21_V_per_m2": 6.48, "asymmetry": 0.0, "isotope": "105Pd", "quadrupole_coupling_size_MHz": 103, "highest_NQR_line_MHz": 31.0}, "Sn1": {"Vzz_1e21_V_per_m2": -6.91, "asymmetry": 0.0}, "Sn2": {"Vzz_1e21_V_per_m2": -7.93, "asymmetry": 0.0}, "Sn3": {"Vzz_1e21_V_per_m2": 11.4, "asymmetry": 0.85}}}, "structure": {"cell": {"a": 4.463, "c": 10.887}, "sites": [["Ca", "2g", 0, 0.5, 0.2475], ["Ir", "1a", 0, 0, 0], ["Ir", "2g", 0, 0.5, 0.6325], ["Pd", "1b", 0.5, 0.5, 0], ["Sn", "1c", 0.5, 0.5, 0.5], ["Sn", "1d", 0, 0, 0.5], ["Sn", "2g", 0, 0.5, 0.8701]], "relaxed_in": "r²SCAN", "starting_structure": "a calculated one from the Alexandria database"}, "ground_state": {"method": "r²SCAN", "program": "our DFT code", "energy_above_hull_meV_per_atom": 40, "magnetic_order": "none"}, "notes_on_the_results": {"notes": ["At Ir1, a coarser mesh of k-points changes the gradient by 14%.", "By Löwdin's projections, Ir1's d orbitals hold 8.25 electrons, and dxy + dx²−y² − (dxz + dyz)/2 − dz² is −0.17, with z along the axis of Vzz; Ir2's d orbitals hold 8.30 electrons, and dxy + dx²−y² − (dxz + dyz)/2 − dz² is +0.02, with z along the axis of Vzz. These counts move charge from anions to cations, so they compare only between sites with like neighbours, and to about 0.03 electron. A positive imbalance makes Vzz more positive, but uneven p orbitals, which aren't counted, often outweigh it.", "The gradient at Ir1 and Ir2 is less sure than the known error says. In our repeats of gradients over 0.3 × 10²¹ V/m² that passed our other checks, our DFT code's and VASP's sizes differed by over a quarter at 17 of 48 sites of Ni and 12 of 44 of Ir, against 4% of all others.", "At Ca, Pd, Sn1, Sn2 and Sn3, a coarser mesh of k-points may change the gradient by up to a quarter, or by 0.04 × 10²¹ V/m² where it is small.", "Where the asymmetry is near 1, Vzz's sign and axis say little."]}, "run_times": {"this_property": ["Our DFT code, r²SCAN single point with electric field gradients (10 atoms, 1,960 k-points, 800 eV cutoff): 2.4 min on 16 vCPUs (AMD EPYC).", "Our DFT code, r²SCAN single point with electric field gradients (10 atoms, 784 k-points, 800 eV cutoff): 3.9 min on 4 vCPUs (AMD EPYC).", "Our DFT code, r²SCAN single point (10 atoms, 384 k-points): 51 s on 4 vCPUs (AMD EPYC).", "Together these used 57 vCPU-minutes."]}}